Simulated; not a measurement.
{"what": "The least recoil energy that knocks F off a surface, as in sputtering and in the ion step of plasma atomic layer etching", "surface": "a rearranged form of fluorinated β-Ga₂O₃(010), with terminal F and bridging F", "kick": "It's given to the F atom, 50° from the outward normal, towards one azimuth that was drawn at random from those with no atom straight ahead.", "series": "Other records change the material, its ending, the modifier, its coverage, the kicked atoms or the angle.", "method": "Born–Oppenheimer molecular dynamics in plane-wave PAW DFT, with r²SCAN in VASP, a cutoff of 400 eV and no dipole correction. It has Γ alone, Gaussian smearing of 0.08 eV, whose free energy it follows, and the PAW files F, Ga_d and O.", "search": "The kicked atoms are given one common velocity, and the rest start still, at 0 K. Velocity Verlet moves them on VASP's forces, with no thermostat and a time step that keeps each move under about 0.1 Å. As bonds stretch, the electrons are solved again from spin-polarised starts, and a lower state is taken. A trial near the threshold then goes back to about where that state became the lower. The energy that it still gains is added to the outward motion of the kicked atoms and their ligands. A trial ends once the leading atom has turned back, or has come clear, with whatever it carries, by 2.5 Å more than the covalent radii's sum and at least 4 Å, or by 0.8 Å less once it's over the whole slab and pulled by under 0.2 eV/Å. One that does neither in 1.6 ps or 700 steps, or that nears the slab's next image, counts as not leaving. One that is clear counts as leaving if it has energy to spare. That is its kinetic energy along the normal, less the binding that remains and the numerical drift of the total energy, of which a hot molecule, or one with atoms that weren't kicked, is charged only its rise's share. The binding comes from the slab and the fragment calculated apart, each neutral and as it stands. Kicks are tried until one that takes it off and one that doesn't lie within 6%. That assumes that a stronger kick never does less, which can fail where the atom runs into others or can take them with it. Where that seemed likely, a weaker kick was tried too.", "limits": "This is one site and one direction, and counts only the first flight. What leaves is taken to be neutral, and the electrons stay in their lowest state that was found. Their total spin is free to change, which a real flight may be too quick for, and would then cost more. There are no vibrations, which would spread the threshold, and no spin–orbit coupling, which would lower it for a heavy open-shell atom. It isn't the ion energy at which sputtering begins, since an ion passes on only part of its energy, and that has to be turned outwards.", "check_against_measurements": "Three thresholds in r²SCAN were checked against electron-beam damage. A threshold's largest part is the energy to free an atom, which was checked by 24 elements' cohesive energies, without zero-point or spin–orbit terms. In r²SCAN those are a mean of 0.36 eV (6%) off, and the differences between elements 0.51 eV (25%), of which 94% have the right sign. The three thresholds meet the marks that were set beforehand, and those differences miss theirs, of 20%. Neither check has a surface of this sort, so it's unchecked.", "slab": "Ga₄₈F₃₂O₅₆, over 137 Å². The slab was cut from the bulk crystal, with 6 planes, of which the lowest 2 are held. Some of the top layer's O were each exchanged for two F, at places that were sought with the learned potential PET-MAD and ranked in r²SCAN+rVV10. Its back has the same ending, which is held too. All that, and any count in its name, describes the surface as it was first made. A further search with nothing added, on learned potentials and then in DFT, found a rearranged form, which is the start here. Its energy against the first, in eV a cell, is -0.71 in r²SCAN+rVV10, -0.22 in RPBE and -0.39 in rev-vdW-DF2. Back bonds broken: 4 Ga–O and 4 Ga–F. New ones: 7 Ga–O and 4 Ga–F. A real surface needn't have this form. Its lattice is r²SCAN+rVV10's, from our DFT code. Its free atoms were relaxed in r²SCAN in VASP, to a largest force of 0.04 eV/Å.", "threshold_in_r²SCAN": {"eV": 6.89, "between_eV": [6.743, 7.114], "found": "where the spare energy vanishes, by interpolation", "the_F_leaves_just_above_it_as": "F", "ratio_to_the_frozen_removal_energy": 1.34, "note": "After a kick of 6.743 eV, F comes clear, but too slowly along the normal to get away. It then still has 0.6 eV of sideways motion, and wasn't followed further, so it might bounce off, and a kick under this threshold remove it in the end."}, "the_kicked_atoms": {"about": "In r²SCAN, before the kick. Bonds are judged by distance, up to 1.25 times the covalent radii's sum, but none is counted between a compound's cations, and only one for an H on a non-metal. Bader's charges scatter by about 0.1 e between like atoms.", "kicked_mass_Da": 19.0, "depth_of_the_F_under_the_highest_atom_Å": 0.0, "bonds_to_the_rest_Å": {"F–Ga": [1.73]}, "Bader_charges_e": {"the_kicked_F": -0.67, "mean_of_the_atoms_that_hold_it": {"Ga": 2.04}}, "the_slab's_gap_on_these_k_points_eV": 3.38}, "frozen_removal_energy": {"about": "The energy to take the kicked atoms far away with every atom frozen, theirs and the slab's, as single points on the r²SCAN structure. The slab and the free atoms are each neutral, and each the lowest that a few starting spins led to. The other methods start from r²SCAN's electronic states, and only rVV10 has long-range dispersion. Nothing relaxes, so it's more than a desorption energy.", "eV": {"r²SCAN": 5.16, "r²SCAN+rVV10": 5.21, "PBEsol": 5.5, "RPBE": 4.95, "HSE06": 5.06}, "the_methods": "agree that it costs energy", "spread_eV": 0.55, "spread_%_of_r²SCAN's": 10.7, "moments_in_r²SCAN_μB": {"free F": 1, "the slab that is left": 1.0}}, "trials_in_r²SCAN": [{"kick_eV": 6.743, "outcome": "F comes clear, but would fall back", "after_fs": 164, "steps_calculated": 70, "highest_rise_Å": 2.32, "kinetic_energy_along_the_normal_eV": 0.1, "binding_that_remains_eV": 0.08, "spare_eV": -0.05, "gained_by_changes_of_spin_state_eV": 0.03, "drift_of_the_total_energy_%_of_the_kick": 0.9}, {"kick_eV": 7.114, "outcome": "F leaves", "after_fs": 135, "steps_calculated": 69, "highest_rise_Å": 2.37, "kinetic_energy_along_the_normal_eV": 0.18, "binding_that_remains_eV": 0.04, "spare_eV": 0.07, "gained_by_changes_of_spin_state_eV": 0.02, "drift_of_the_total_energy_%_of_the_kick": 1.0}, {"kick_eV": 7.505, "outcome": "F leaves", "after_fs": 126, "steps_calculated": 72, "highest_rise_Å": 2.45, "kinetic_energy_along_the_normal_eV": 0.19, "binding_that_remains_eV": 0.04, "spare_eV": 0.1, "gained_by_changes_of_spin_state_eV": 0.02, "drift_of_the_total_energy_%_of_the_kick": 0.8}, {"kick_eV": 7.918, "outcome": "F leaves", "after_fs": 115, "steps_calculated": 72, "highest_rise_Å": 2.52, "kinetic_energy_along_the_normal_eV": 0.23, "binding_that_remains_eV": 0.04, "spare_eV": 0.12, "gained_by_changes_of_spin_state_eV": 0.03, "drift_of_the_total_energy_%_of_the_kick": 0.8}, {"kick_eV": 8.353, "outcome": "F leaves", "after_fs": 107, "steps_calculated": 72, "highest_rise_Å": 2.64, "kinetic_energy_along_the_normal_eV": 0.3, "binding_that_remains_eV": 0.03, "spare_eV": 0.2, "gained_by_changes_of_spin_state_eV": 0.03, "drift_of_the_total_energy_%_of_the_kick": 0.8}, {"kick_eV": 9.714, "outcome": "F leaves", "after_fs": 84, "steps_calculated": 68, "highest_rise_Å": 2.83, "kinetic_energy_along_the_normal_eV": 0.71, "binding_that_remains_eV": 0.03, "spare_eV": 0.63, "gained_by_changes_of_spin_state_eV": 0.01, "drift_of_the_total_energy_%_of_the_kick": 0.6}, {"kick_eV": 11.71, "outcome": "F leaves", "after_fs": 66, "steps_calculated": 63, "highest_rise_Å": 2.96, "kinetic_energy_along_the_normal_eV": 1.5, "binding_that_remains_eV": 0.03, "spare_eV": 1.43, "gained_by_changes_of_spin_state_eV": 0.02, "drift_of_the_total_energy_%_of_the_kick": 0.3}], "the_slowest_flight_that_left": {"about": "In r²SCAN, after the kick of 7.114 eV. The rise, the kinetic energy and the pull are along the normal, for the centre of mass of the kicked atoms with any ligands that hung on them, less any that have broken away. Their moment is that within the PAW spheres, which hold only part of it.", "columns": ["fs", "rise_Å", "kinetic_energy_eV", "the_cell's_potential_energy_eV", "pull_back_eV_per_Å", "moment_μB"], "rows": [[11.36, 0.53, 1.25, 2.31, 3.71, 0.0], [33.66, 1.0, 0.17, 4.72, 0.75, 0.59], [81.18, 1.53, 0.25, 5.39, -0.51, 0.76], [111.44, 2.03, 0.23, 5.43, 0.22, 0.83]], "hardest_pull_eV_per_Å": 4.04, "at_a_rise_of_Å": 0.33, "as_F_comes_clear": {"angle_from_the_normal_deg": 68, "kinetic_energy_of_its_sideways_motion_eV": 1.17, "kinetic_energy_of_the_slab_eV": 0.36, "largest_move_of_an_atom_of_the_slab_Å": 0.38}}, "least_energy_of_a_particle_that_could_give_the_kick": {"about": "By the kinematics of one elastic head-on collision, from the r²SCAN threshold. They hold only for one direct hit from behind the atom, as by an electron that has crossed a thin foil, and aren't thresholds for a plasma's ions.", "an_ion_eV": {"He": 12.0, "Ne": 6.9, "Ar": 7.89, "Kr": 11.4, "Xe": 15.6}, "an_electron_keV": 56.6}, "tests_of_the_method": {"The frozen removal energy in r²SCAN on a shifted 2×2 mesh": {"eV": 5.18, "difference_eV": 0.02, "difference_%": 0.4}}, "structure": {"about": "In Å, with atoms counted from 0.", "cell": [[11.595, 0.0, 0.0], [-2.913, 11.854, 0.0], [0.0, 0.0, 24.6]], "symbols": ["F", "F", "F", "F", "F", "F", "F", "F", "Ga", "Ga", "Ga", "Ga", "F", "F", "F", "F", "Ga", "Ga", "Ga", "Ga", "O", "O", "O", "O", "F", "F", "F", "F", "O", "O", "O", "O", "O", "O", "O", "O", "Ga", "Ga", "Ga", "Ga", "Ga", "Ga", "Ga", "Ga", "O", "O", "O", "O", "O", "O", "Ga", "Ga", "O", "O", "O", "O", "Ga", "Ga", "Ga", "Ga", "O", "O", "O", "Ga", "Ga", "O", "O", "O", "O", "Ga", "Ga", "Ga", "Ga", "O", "O", "O", "O", "Ga", "Ga", "F", "F", "Ga", "Ga", "O", "O", "Ga", "Ga", "O", "O", "O", "O", "Ga", "Ga", "Ga", "Ga", "O", "O", "O", "Ga", "Ga", "O", "O", "O", "O", "Ga", "Ga", "Ga", "Ga", "O", "O", "O", "O", "O", "Ga", "Ga", "Ga", "Ga", "O", "O", "O", "O", "F", "F", "O", "F", "F", "F", "F", "F", "F", "F", "F", "F", "F", "F", "F"], "positions": [[8.244, 10.016, 2.0], [0.421, 1.846, 2.002], [6.208, 1.847, 2.006], [2.45, 10.017, 2.001], [1.438, 5.93, 2.186], [7.235, 5.93, 2.186], [10.134, 5.93, 2.371], [4.337, 5.929, 2.371], [0.072, 5.023, 3.224], [8.6, 6.838, 3.224], [2.802, 6.839, 3.224], [5.868, 5.022, 3.224], [7.126, 11.844, 3.573], [1.545, 0.019, 3.572], [7.342, 0.02, 3.572], [1.327, 11.842, 3.574], [7.489, 9.884, 3.566], [1.18, 1.976, 3.566], [6.975, 1.976, 3.567], [1.692, 9.885, 3.566], [7.253, 3.825, 3.608], [1.418, 8.035, 3.608], [7.216, 8.034, 3.609], [1.456, 3.826, 3.609], [10.237, 3.793, 3.646], [-1.565, 8.067, 3.646], [4.232, 8.066, 3.645], [4.438, 3.794, 3.647], [0.161, 9.838, 4.921], [5.959, 9.839, 4.92], [8.508, 2.022, 4.923], [2.711, 2.022, 4.922], [0.003, 5.939, 4.832], [8.669, 5.922, 4.832], [5.8, 5.938, 4.832], [2.871, 5.923, 4.832], [-0.009, 7.841, 4.893], [8.68, 4.019, 4.893], [5.79, 7.84, 4.894], [2.882, 4.02, 4.894], [-1.396, 10.79, 5.053], [10.066, 1.071, 5.054], [4.402, 10.79, 5.053], [4.268, 1.071, 5.055], [8.567, 10.038, 5.085], [0.104, 1.822, 5.086], [5.9, 1.823, 5.087], [2.77, 10.037, 5.085], [-1.284, 7.899, 6.393], [9.956, 3.969, 6.386], [-0.033, 4.853, 6.335], [8.695, 7.009, 6.336], [-1.368, 11.777, 6.615], [10.062, 0.063, 6.605], [1.333, 8.006, 6.491], [7.336, 3.865, 6.479], [1.35, 1.843, 6.538], [7.344, 9.995, 6.574], [5.687, 7.768, 8.023], [3.004, 4.084, 7.931], [8.573, 2.083, 7.972], [0.124, 9.753, 8.054], [2.832, 5.993, 7.915], [4.342, 1.079, 8.17], [4.342, 10.813, 8.142], [5.929, 1.969, 8.044], [2.756, 9.907, 7.999], [4.354, 7.909, 9.489], [4.259, 4.006, 9.422], [5.846, 4.939, 9.543], [2.859, 6.887, 9.513], [7.187, 2.024, 9.479], [1.603, 9.828, 9.49], [7.232, 0.067, 9.639], [1.39, 11.797, 9.676], [7.426, 3.947, 9.538], [1.285, 7.904, 9.636], [4.472, 8.916, 11.103], [3.26, 3.783, 10.985], [5.796, 5.848, 11.043], [2.776, 5.76, 10.947], [5.832, -0.061, 11.112], [5.816, 11.975, 11.094], [-7.053, 7.87, 6.427], [4.151, 3.983, 6.391], [-5.836, 4.876, 6.363], [2.926, 7.012, 6.349], [-7.181, 11.813, 6.584], [4.256, 0.064, 6.606], [-4.46, 8.015, 6.467], [1.539, 3.849, 6.478], [-4.454, 1.87, 6.541], [1.528, 10.009, 6.534], [-0.137, 7.774, 7.918], [-2.806, 4.091, 7.921], [2.779, 2.074, 7.976], [-5.71, 9.792, 8.007], [-2.914, 5.993, 7.897], [-1.458, 1.078, 8.169], [-1.461, 10.76, 8.179], [0.15, 1.941, 8.047], [-3.069, 9.92, 8.092], [-1.33, 7.82, 9.488], [-1.546, 3.966, 9.406], [0.03, 4.842, 9.43], [-2.974, 6.985, 9.457], [1.401, 2.031, 9.472], [-4.392, 9.8, 9.549], [1.473, 0.012, 9.698], [-4.329, 11.831, 9.683], [1.617, 3.942, 9.488], [-4.502, 7.928, 9.399], [-5.717, 10.063, 10.901], [-0.171, 7.842, 10.939], [-2.637, 3.784, 10.937], [0.026, -0.03, 11.078], [0.011, 12.032, 11.074], [0.041, 5.875, 7.904], [2.722, 2.004, 10.826], [5.819, 5.863, 7.938], [5.597, 13.823, 10.833], [-1.428, 11.75, 12.277], [-1.912, 3.994, 12.508], [2.89, 9.937, 10.872], [0.038, 1.881, 10.858], [0.034, 5.896, 10.94], [-0.387, 7.965, 12.648], [4.338, 0.034, 12.296], [3.832, 3.931, 12.62], [4.342, 11.861, 12.336], [5.774, 1.844, 10.85], [7.306, 11.964, 12.309], [0.098, 9.905, 10.839], [-2.965, 9.932, 10.888], [-2.892, 5.844, 10.884], [4.192, 7.907, 12.493]], "held_atoms": [0, 1, 2, 3, 4, 5, 6, 7, 8, 9, 10, 11, 12, 13, 14, 15, 16, 17, 18, 19, 20, 21, 22, 23, 24, 25, 26, 27, 28, 29, 30, 31, 32, 33, 34, 35, 36, 37, 38, 39, 40, 41, 42, 43, 44, 45, 46, 47], "kicked_atoms": [126], "direction_of_the_kick": [-0.399, -0.654, 0.643], "moves_of_over_0.2_Å_by_the_end_of_the_trial_at_7.114_eV": {"Ga 113": [-0.09, -0.16, 0.16], "F 122": [0.19, -0.29, -0.16], "F 126": [-3.04, -4.74, 2.37]}}, "run_times": ["r²SCAN relaxation in VASP (136 atoms): 2,254 s on 32 vCPUs (AMD EPYC).", "single point in VASP (r²SCAN), 11 runs (135 to 136 atoms): 112 to 899 s each on 32 vCPUs (AMD EPYC, Intel Xeon).", "single points of a free atom or molecule in VASP, in several spin states (r²SCAN) (1 atoms): 45 s on 16 vCPUs (AMD EPYC).", "a leg of a r²SCAN trajectory in VASP, 32 runs (136 atoms): 1,460 to 8,069 s each on 32 vCPUs (AMD EPYC, Intel Xeon).", "single points in VASP (r²SCAN, r²SCAN+rVV10, PBEsol, RPBE), 2 runs (135 to 136 atoms): 411 to 792 s each on 32 vCPUs (AMD EPYC, Intel Xeon).", "single points of a free atom or molecule in VASP, in several spin states (r²SCAN, r²SCAN+rVV10, PBEsol, RPBE) (1 atoms): 59 s on 16 vCPUs (AMD EPYC).", "r²SCAN single point in VASP, with Bader's charges by critic2 (136 atoms): 145 s on 32 vCPUs (AMD EPYC).", "single points in VASP (r²SCAN, HSE06), 2 runs (135 to 136 atoms): 1,221 to 2,964 s each on 32 vCPUs (AMD EPYC, Intel Xeon).", "single points of a free atom or molecule in VASP, in several spin states (r²SCAN, HSE06) (1 atoms): 47 s on 16 vCPUs (AMD EPYC)."]}